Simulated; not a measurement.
{"formula": "Mn2FeZn", "space_group": "P4mm", "property": "electric field gradients and quadrupole couplings", "method": {"name": "r²SCAN", "program": "dft", "known_error": "In our tests on 74 crystals, none a known magnet or with a U, 83 quadrupole couplings lay typically 10% from the measured ones, but small ones can be far off, and in four salts with nearly degenerate d orbitals Fe's Mössbauer splittings were mostly 1.6 to 3 times too large."}, "notes": ["The gradients are for atoms at rest. Vzz is the tensor's principal value of largest size. A coupling is the size of eQVzz/h, for the isotope's tabulated quadrupole moment Q (Stone, IAEA, INDC(NDS)-0833, 2021). A site's number counts its element's sites in the structure's order.", "The gradients are those of the magnetic state, whose order, uneven filling of the orbitals or slight distortion can give a site a gradient or an asymmetry that the structure's symmetry forbids. Where it makes a site's atoms differ, the largest is given. An NQR line leaves out the hyperfine field of that order, which would split it.", "The remaining notes are on the crystal's structure and ground state.", "r²SCAN puts the magnetic metals Cr, Fe and Co too low in energy beside many of their compounds, so one that has been made can seem unstable, most of all where that element is among its competing phases.", "r²SCAN can give a metal moments that are too large, or that the real one lacks, and can choose the wrong order.", "r²SCAN's large moments on Mn made several metals' volumes over 5% too large in our tests."], "caution": "Some of these results are doubtful; see the notes after them.", "structure": {"cell": {"a": 2.673, "c": 7.603}, "sites": [["Mn", "1a", 0, 0, 0], ["Mn", "1b", 0.5, 0.5, 0.2606], ["Fe", "1a", 0, 0, 0.5055], ["Zn", "1b", 0.5, 0.5, 0.7472]], "relaxed_in": "r²SCAN", "starting_structure": "a calculated one from the Alexandria database"}, "values": {"sites": {"Mn1": {"Vzz_1e21_V_per_m2": -1.25, "asymmetry": 0.0, "Vzz_axis": "along c", "isotope": "55Mn", "quadrupole_coupling_size_MHz": 10.0, "highest_NQR_line_MHz": 3.0}, "Mn2": {"Vzz_1e21_V_per_m2": -2.34, "asymmetry": 0.0, "Vzz_axis": "along c", "isotope": "55Mn", "quadrupole_coupling_size_MHz": 18.7, "highest_NQR_line_MHz": 5.61}, "Fe": {"Vzz_1e21_V_per_m2": 0.7, "asymmetry": 0.0}, "Zn": {"Vzz_1e21_V_per_m2": -2.76, "asymmetry": 0.0, "isotope": "67Zn", "quadrupole_coupling_size_MHz": 8.13, "highest_NQR_line_MHz": 2.44}}}, "ground_state": {"method": "r²SCAN", "program": "dft", "energy_above_hull_meV_per_atom": 79, "magnetic_order": "antiferromagnetic"}, "notes_on_the_results": {"notes": ["By Löwdin's projections, Mn1's d orbitals hold 5.71 electrons, and dxy + dx²−y² − (dxz + dyz)/2 − dz² is −0.06, with z along the axis of Vzz; Mn2's d orbitals hold 5.70 electrons, and dxy + dx²−y² − (dxz + dyz)/2 − dz² is −0.04, with z along the axis of Vzz. These counts move charge from anions to cations, so they compare only between sites with like neighbours, and to about 0.03 electron. A positive imbalance makes Vzz more positive, but uneven p orbitals, which aren't counted, often outweigh it.", "At Fe and Zn, a coarser mesh of k-points may change the gradient by up to a quarter, or by 0.04 × 10²¹ V/m² where it is small."]}, "run_times": {"this_property": ["r²SCAN single point with electric field gradients, 2 runs (8 atoms, spin-polarised): 36 s (1,734 k-points) and 58 s (3,600 k-points) on 16 vCPUs (AMD EPYC).", "r²SCAN single point (8 atoms, 1,944 k-points, spin-polarised): 46 s on 16 vCPUs (AMD EPYC).", "Together these used 37 vCPU-minutes."]}}